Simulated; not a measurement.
{"formula": "Ba2AuBi5", "space_group": "I4mm", "property": "relaxed structure and formation energy", "method": {"name": "r²SCAN+rVV10", "program": "our DFT code"}, "notes": ["The hull is built from a list of measured and predicted phases of these elements, in the same method. Most of those were relaxed by a learned potential and then loosely by DFT, which in a few left the potential's cell as it was.", "In our tests the cohesive energies of 22 transition metals missed by 0.4 eV per atom on average, and a compound carries its elements' errors in proportion.", "Without spin–orbit coupling, which lowers free atoms of Tl, Pb, Bi and Po, the cohesive energy is too high.", "The states at the Fermi level are averaged over about 0.1 eV.", "A label such as Bi1 counts that element's sites, in the structure's order.", "The formation energy is relative to bcc Ba, fcc Au and rhombohedral Bi.", "Our list of phases has no other structure of this formula, so none was compared."], "structure": {"cell": {"a": 7.182, "c": 10.538}, "sites": [["Ba", "4b", 0, 0.5, 0], ["Au", "2a", 0, 0, 0.1566], ["Bi", "2a", 0, 0, 0.4793], ["Bi", "8c", 0.2335, 0.2335, 0.7479]], "relaxed_in": "r²SCAN+rVV10", "before_relaxation": {"source": "a calculated one from the Alexandria database", "space_group": "I4mm", "cell": {"a": 7.241, "c": 10.816}, "sites": [["Ba", "4b", 0, 0.5, 0], ["Au", "2a", 0, 0, 0.1562], ["Bi", "2a", 0, 0, 0.481], ["Bi", "8c", 0.2313, 0.2313, 0.7479]]}}, "values": {"formation_energy_eV_per_atom": -0.529, "energy_above_hull_meV_per_atom": 122, "cohesive_energy_eV_per_atom": 3.15, "band_gap_eV": 0.0, "states_at_fermi_level_per_eV_per_atom": 0.54, "unenhanced_sommerfeld_coefficient_mJ_per_K2_per_mol_of_atoms": 1.26, "density_g_per_cm3": 9.27, "volume_Å3_per_atom": 33.97, "magnetic_order": "none", "formation_energy_with_spin_orbit_eV_per_atom": -0.546, "band_gap_with_spin_orbit_eV": 0.0, "states_at_fermi_level_with_spin_orbit_per_eV_per_atom": 0.55, "dimensions_of_bonding": 3, "is_polar": true, "nearest_neighbours_Å": {"Au–Bi": 2.87, "Ba–Bi": 3.6}, "neighbours": {"Ba": "10 Bi (2 at 3.60, 4 at 3.65 and 4 at 3.68 Å) and 2 Au at 3.95 Å", "Au": "5 Bi (4 at 2.87 and 1 at 3.40 Å) and 4 Ba at 3.95 Å", "Bi1": "1 Au at 3.40 Å, 4 Ba at 3.60 Å and 8 Bi (4 at 3.64 and 4 at 3.69 Å)", "Bi2": "1 Au at 2.87 Å, 4 Bi (2 at 3.35, 1 at 3.64 and 1 at 3.69 Å) and 4 Ba (2 at 3.65 and 2 at 3.68 Å)"}, "lowest_mixture_of_other_formulas": [{"formula": "BaBi2", "space_group": "P2_1/m", "share_of_atoms": 0.375, "formation_energy_eV_per_atom": -0.817, "structure_is_by_analogy": true}, {"formula": "BaAuBi", "space_group": "P6_3/mmc", "share_of_atoms": 0.375, "formation_energy_eV_per_atom": -0.918}, {"formula": "Bi", "share_of_atoms": 0.25}], "energy_above_that_mixture_meV_per_atom": 122}, "notes_on_the_results": {"notes": ["DFT reaches this structure both by itself and after a learned potential has taken the relaxation's first steps. No distortion of lower symmetry was looked for, except any that an order of spins or orbitals brings, so the crystal may be unstable against one.", "The values with spin–orbit coupling rest on a further run, with no atom moved. All the others leave it out. In our tests on six compounds, our DFT code and VASP differed by 0.01 eV per atom on average in the coupling's effect on the formation energy. The coupling's change in the states at the Fermi level is only rough, above all near a band's edge, since its tetrahedra aren't corrected for the bands' curvature.", "No moments survive from a start with parallel spins."], "on_the_method": {"known_error": "On compounds with a large volume per atom in our tests, it missed measured formation enthalpies by 0.06 eV per atom and volumes by 1.7% on average. Its competing phases and elements may have used any of our builds. Put on one zero, their energies agreed within 0.13 meV per atom in nine of ten, but about one magnetic run in fifty ended in another state."}}, "run_times": {"relaxation_and_ground_state": ["The learned potential PET-MAD, first guess at the structure, which DFT may not use (8 atoms): 10 s on 4 vCPUs (Intel Xeon).", "Our DFT code, r²SCAN+rVV10 single point, 5 runs (8 atoms): from 15 s (5×5×5 k-mesh, light settings) to 35 s (7×7×7 k-mesh) on 4 vCPUs (Intel Xeon), summing to 2.0 min.", "Our DFT code, r²SCAN+rVV10 relaxation (8 atoms, 144 k-points, 6 steps): 14 s on 16 vCPUs (Intel Xeon).", "Our DFT code, r²SCAN+rVV10 relaxation (8 atoms, 75 k-points, 4 steps): 20 s on 4 vCPUs (Intel Xeon).", "Our DFT code, r²SCAN+rVV10 single point with band energies (8 atoms, 200 k-points, bands at 94 k-points): 16 s on 16 vCPUs (Intel Xeon).", "Our DFT code, r²SCAN+rVV10 single point with density of states (8 atoms, 75 k-points, 600-point k-mesh for the density of states): 34 s on 4 vCPUs (Intel Xeon).", "Our DFT code, r²SCAN+rVV10+SOC single point with density of states (8 atoms, 75 k-points, 600-point k-mesh for the density of states): 69 s on 16 vCPUs (Intel Xeon).", "Together these used 39 vCPU-minutes."]}}